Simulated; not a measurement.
{"formula": "Bi2OS2", "space_group": "P4/nmm", "property": "point defect", "of": {"defect": "Sn on Bi's site", "site": ["Bi", "2c", 0.25, 0.25, 0.6331]}, "method": {"name": "r²SCAN+rVV10 supercell at one k-point, searched from several starting structures in PBEsol, relaxed in VASP, given its energies by single points in our DFT code, corrected for its size, and set against HSE06's band edges", "program": "VASP 6.6.1 for the supercells' structures, with our DFT code for their energies, our DFT code for the band edges and the permittivity, and pydefect 0.10.1 for the correction", "known_error": "Twenty donors' levels were 0.15 eV from measured ones on average, but the seven deeper than 0.1 eV were 0.4 off and the worst 1.4, and localised holes were up to 0.8 eV too deep; formation energies were 0.5 eV off for Schottky and Frenkel pairs, nearly all in halides, and a like calculation of neutral oxygen vacancies was 0.8 eV off. All those tests but the oxygen vacancies' had VASP's energies for the supercells, and not our DFT code's. The cells weren't relaxed again in our DFT code, which would usually change the energies only slightly."}, "notes": ["O₂ is taken as no richer than at 1000 K and 1 bar, and all else is at 0 K.", "The remaining notes are on the crystal's structure and ground state.", "The ground state's two gaps alone don't show whether spin–orbit coupling has inverted the bands.", "Without spin–orbit coupling, the gap in r²SCAN+rVV10 of a compound of Pb, Bi or Po can be far wider than the real one, as it is in PbTe and Bi₂Te₃.", "With spin–orbit coupling a gap in r²SCAN+rVV10 is usually too narrow, unless the bands are inverted, so it needn't be nearer the real one than the gap without."], "caution": "Some of these results are doubtful; see the notes after them.", "structure": {"origin_choice": 2, "cell": {"a": 3.948, "c": 13.913}, "sites": [["Bi", "2c", 0.25, 0.25, 0.0898], ["Bi", "2c", 0.25, 0.25, 0.6331], ["O", "2a", 0.75, 0.25, 0], ["S", "2c", 0.25, 0.25, 0.3924], ["S", "2c", 0.25, 0.25, 0.8129]], "relaxed_in": "r²SCAN+rVV10", "starting_structure": "a calculated one from the Materials Project"}, "values": {"host_band_gap_eV": 1.28, "stable_charges": [1, 0, -1], "transition_levels": [{"charges": "+1/0", "above_valence_band_eV": null, "below_conduction_band_eV": null}, {"charges": "0/-1", "above_valence_band_eV": 0.64, "below_conduction_band_eV": 0.64, "kind": "hole localised at the defect"}], "formation_energy_with_fermi_level_at_valence_band_top_eV": {"+1": 0.73, "0": 1.26, "-1": 1.9}, "formation_energy_with_fermi_level_in_mid_gap_eV": 1.25, "growth_for_these_energies": {"favours_the_defect": "most", "chemical_potentials_from_elements_at_0_K_eV": {"Sn": -1.0, "Bi": 0.0}, "in_equilibrium_with": ["elemental Bi", "solid Bi₂S₃ from the Materials Project", "solid SnO₂ from the Materials Project"]}, "unpaired_electrons": {"+1": 0, "0": 1, "-1": 0}}, "ground_state": {"method": "r²SCAN+rVV10", "program": "our DFT code", "energy_above_hull_meV_per_atom": 0, "magnetic_order": "none"}, "notes_on_the_results": {"notes": ["Charges from +1 to −1 were calculated, in a supercell of 80 atoms whose images lie 11.2 Å apart. There, at one mean-value k-point, away from Γ, VASP relaxed eight defect structures with PBEsol, and then, with r²SCAN+rVV10, the best at each charge that the defect held. A relaxation stops, often at its first step in the second functional, once it is predicted to gain under 4 meV more in the first or 8 meV in the second, and that gain is counted. One that runs out of steps may have up to 50 meV left. The size correction (after Kumagai and Oba) uses a static permittivity of 27 to over 200 by axis. Of two sites it is on the one that is lowest at a charge of −1, by 0.54 eV in PBEsol. Its other charges were started only there, and on another site its levels may differ.", "Aligned by the mean electrostatic potential, HSE06's valence-band top lies 0.19 eV below r²SCAN+rVV10's, and its conduction-band bottom 0.02 eV above r²SCAN+rVV10's, whose gap is 1.08 eV with the supercell's settings. These values leave out spin–orbit coupling, which narrows the ground state's gap by 0.59 eV. Unless it is said below, a deep level stays put while those edges move, so its depth changes by that edge's shift.", "The formation energies and levels are from single points in our DFT code with r²SCAN+rVV10, at the same k-point, on the structures that VASP relaxed: the perfect cell's and the defect's at charges of +1, 0 and −1, and also as the trapped hole distorts it. The elements' energies are our DFT code's too, as the chemical potentials are. The structures, the spins, the orbitals that decide which states count and the relaxation that follows a capture are VASP's. So are r²SCAN's own gap and band edges above.", "The level (+1/0) isn't settled, since if the localised hole comes out too deep, it comes out too near the valence band. The crossing (+1/−1) doesn't depend on that, and lies 0.59 eV above the valence-band top. At the level (0/−1) the hole is localised on a single Sn (one with 5 S neighbours). Its energy is taken from the orbital that it empties, in the distorted cell with that orbital filled, since r²SCAN would spread it out, and moves with the valence-band top from r²SCAN to HSE06. In our tests holes that spread this far over their neighbours came out 0.2 to 0.3 eV too deep in a cell of the usual size.", "At a charge of −1, it has 5 S at 2.51 to 2.82 Å, where Bi had 5 S at 2.50 to 2.81 Å. At a charge of +1, it has 6 S at 2.41 to 2.86 Å, where Bi had 5 S at 2.50 to 2.81 Å. At a charge of 0 the defect has the localised hole. 30% of its orbital is on one Sn, with 18% in all on two Bi and 32% in all on five S, up to 5.6 Å away. The Sn's 5 bonds to S, of 2.51 to 2.82 Å, shorten by between 0.06 and 0.09 Å. Farther out, one S at 3.44 Å moves most, by 0.14 Å.", "The following capture's numbers are only for information, and aren't settled, since the carrier is loosely trapped, and in GaN such a one's emission came out 0.8 eV too low. At a charge of 0 the defect can capture an electron from the conduction-band bottom, which frees 0.64 eV. The atoms then move, by 2.0 amu^½ Å in mass-weighted distance, and give 0.30 eV to phonons, so the emission peaks at 0.35 eV. Of that relaxation, 0.11 eV is the correction for the cell's size, mostly for the ions' polarisation beyond it. The motion and its forces are only those within the cell. By the forces that set off that motion, the phonons' mean energy is 29 meV, and so the Huang–Rhys factor is 10. That makes the band 0.22 eV wide at half its height in the cold, and 0.31 eV at 300 K. The two states' parabolas cross 0.10 eV up, which is the classical barrier to capture without light. Any error in HSE06's gap passes into these energies.", "These numbers aren't settled, and are only for information. Counted from the valence-band top, the runs put the level (+1/0) at 0.53 eV.", "The charge 0 is stable by only 0.05 eV, which is within this method's error, so it may not be stable at all. Only the nearest neighbours are listed, so longer bonds may be left out."]}, "run_times": {"this_property": ["Our DFT code, r²SCAN single point, 2 runs (10 atoms): 5 s (50 k-points) and 6 s (196 k-points) on 4 vCPUs.", "Our DFT code, r²SCAN single point with band energies, 7 runs (10 atoms): from 5 s (50 k-points, bands at 7 k-points) to 9 s (50 k-points, bands at 10 k-points) on 4 vCPUs, summing to 52 s.", "Our DFT code, HSE06 single point with band energies (10 atoms, 98 k-points, bands at 2 k-points): 31 s on 16 vCPUs (AMD EPYC).", "Our DFT code, r²SCAN DFPT Γ-point phonons, permittivity and Born charges with their ground state (10 atoms, 128 k-points, 672-point k-mesh for the field's response in a reduced basis): 4.5 min on 16 vCPUs (AMD EPYC).", "Our DFT code, r²SCAN DFPT Γ-point phonons with their ground state (10 atoms, 400 k-points): 4.0 min on 16 vCPUs (AMD EPYC).", "pydefect, finite-size charge corrections, 15 runs: 3 to 6 s each on 4 vCPUs, summing to 59 s.", "Our DFT code, r²SCAN+rVV10 single point, 4 runs (80 atoms, 1 k-point): from 4.0 min (charged cell) to 5.6 min on 4 vCPUs (Intel Xeon), summing to 18 min.", "Our DFT code, r²SCAN+rVV10 single point (80 atoms, 1 k-point, spin-polarised): 2.8 min on 16 vCPUs (Intel Xeon).", "Our DFT code, r²SCAN+rVV10 single point with band energies, 2 runs (10 atoms, 128 k-points): 25 s (bands at 4 k-points) and 41 s (bands at 18 k-points) on 4 vCPUs (Intel Xeon).", "Its runs, timed or not, include those on the perfect crystal, and any on an element, but not those behind its hull of competing phases."]}}